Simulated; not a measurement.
{"formula": "Ca2Ag3InGa4", "space_group": "P-4m2", "property": "orbital make-up of the electronic states", "method": {"name": "r²SCAN, with Löwdin's projections of the states", "program": "our DFT code", "known_error": "In our tests on 61 crystals, our DFT code and VASP agreed within 0.05 eV on a centre and 1 point on a share nine times in ten, but another choice of orbitals often changes a share by 10 to 60% of itself, and typically moves a centre by 0.1 eV, or by 0.3 for an early metal's d and 0.7 for a metal's p."}, "notes": ["Our DFT code projects the states on free atoms' orbitals, made orthogonal by Löwdin's method, and our own script averages over energy, so counts and shares are approximate.", "A shell's centre is the mean energy of the middle 80% of its filled states, over all its element's atoms, and its marks are the means around their 10% and 90% points. Its count includes its share of the bonds, so a formally empty shell has one too.", "Energies are from the Fermi level, and states are counted down to −12 eV, or −17 for In 5s, In 5p, Ga 4s and Ga 4p. A shell may have gaps between its marks, so its centre is a mean and needn't be a level. Weight in a distant band can pull a mark far out, and the centre too.", "Densities of states are of both spins, and are converged to about 5%, except beside narrow peaks and in dips. Those at the Fermi level are averaged over about 0.1 eV, so beside a steep edge they take in its tail.", "The rest of the states lies in shells that aren't named, such as most elements' outer s, or in no orbital, as between the atoms. Most metals' empty p shells aren't projected on, so their neighbours' counts and shares take in part of that weight.", "The empty d shell of Ca is projected on for the shares, and not for the counts.", "The d shell of Ca is wide enough to take in part of the neighbours' states, so its weight at the Fermi level can be too high.", "These states are calculated without spin–orbit coupling, which would split In 5p."], "values": {"filled_shells": {"Ag 4d": {"electrons_per_atom": 9.7, "centre_eV": -5.35, "lower_mark_eV": -6.1, "upper_mark_eV": -4.3}, "In 5s": {"electrons_per_atom": 1.0, "centre_eV": -6.15, "lower_mark_eV": -9.1, "upper_mark_eV": -2.0}, "In 5p": {"electrons_per_atom": 2.3, "centre_eV": -3.52, "lower_mark_eV": -7.6, "upper_mark_eV": -0.6}, "Ga 4s": {"electrons_per_atom": 1.3, "centre_eV": -6.22, "lower_mark_eV": -8.9, "upper_mark_eV": -1.7}, "Ga 4p": {"electrons_per_atom": 2.6, "centre_eV": -2.61, "lower_mark_eV": -6.6, "upper_mark_eV": -0.4}}, "states_at_the_fermi_level_per_eV_per_atom": 0.4, "mean_states_per_eV_per_atom_in_ranges_from_the_fermi_level": {"−1.5 to 0 eV": 0.43, "−0.3 to 0 eV": 0.42, "0 to 0.3 eV": 0.38, "0 to 1.5 eV": 0.3}, "shares_at_the_fermi_level_percent": {"Ga 4p": 55, "Ca 3d": 18, "In 5p": 7, "Ag 4d": 6, "Ga 4s": 5, "In 5s": 1, "the rest": 9}, "states_at_the_fermi_level_per_eV_per_atom_of_its_element": {"Ca 3d": 0.37, "Ag 4d": 0.076, "In 5s": 0.028, "In 5p": 0.28, "Ga 4s": 0.05, "Ga 4p": 0.55}}, "structure": {"cell": {"a": 4.277, "c": 11.535}, "sites": [["Ca", "2g", 0, 0.5, 0.2555], ["Ag", "1a", 0, 0, 0], ["Ag", "2g", 0, 0.5, 0.6346], ["In", "1b", 0.5, 0.5, 0], ["Ga", "1c", 0.5, 0.5, 0.5], ["Ga", "1d", 0, 0, 0.5], ["Ga", "2g", 0, 0.5, 0.8532]], "relaxed_in": "r²SCAN", "starting_structure": "a calculated one from the Alexandria database"}, "ground_state": {"method": "r²SCAN", "program": "our DFT code", "energy_above_hull_meV_per_atom": 67, "magnetic_order": "none"}, "notes_on_the_results": {"notes": ["Within 1.5 eV of the Fermi level the density of states, per eV and atom and averaged over about 0.1 eV, is highest (0.48) at −0.85 eV. It stays above half of that from −2.53 to +0.88 eV, which reaches beyond those 1.5 eV. Within 1.5 eV of the Fermi level it is lowest (0.21) at +1.40 eV."]}, "run_times": {"this_property": ["Our DFT code, r²SCAN single point with density of states, 2 runs (10 atoms, 192 k-points, 1,350-point k-mesh for the density of states): 30 to 34 s each on 16 vCPUs (AMD EPYC).", "Of these, the runs added for the analysis of the shells (methods run: r²SCAN) used 9.1 vCPU-minutes.", "Of these, the runs added for the analysis of the Fermi level (methods run: r²SCAN) used 8.0 vCPU-minutes.", "A calculation may also rest on runs that weren't added for it."]}}